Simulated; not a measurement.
{"material": "amorphous Si₉₀Zr₁₀ oxynitride with 76% N", "nominal_atomic_percent": {"N": 44.97, "O": 14.2, "Si": 36.75, "Zr": 4.08}, "how_its_cells_were_made": "The learned potential PET-MAD-S 1.6 cooled 6 melts of about 98 atoms (starting temperature 3500 to 4200 K) at 76 to 91 K/ps, with its pressure corrected to DFT's, to 45% of their starting temperature, and then to 300 K in a few ps. VASP, in r²SCAN+rVV10 without spin, then relaxed each glass's atoms and volume at 0 K. Springs kept the hot anions from pairing. So fast a quench leaves more disorder than a real glass has, and the composition may really crystallise or unmix.", "cell": "Number 4 of 6. One cell's values scatter about the glass's.", "atoms_in_the_cell": {"N": 44, "O": 14, "Si": 36, "Zr": 4}, "structure": {"method": "A learned potential's quench, last relaxed in r²SCAN+rVV10 by our DFT code.", "cubic_cell_side_angstrom": 10.581, "positions_angstrom": {"N": [[10.33, 0.92, 2.98], [10.44, 0.7, 9.42], [1.11, 9.28, 8.69], [5.35, 3.15, 1.82], [8.47, 10.35, 5.06], [7.5, 6.47, 2.34], [2.38, 0.73, 10.22], [4.56, 5.51, 0.93], [8.73, 2.41, 9.58], [0.76, 9.26, 1.04], [7.79, 10.38, 10.52], [8.98, 2.35, 5.08], [5.85, 8.43, 9.72], [7.24, 3.99, 6.65], [3.78, 6.9, 9.04], [10.28, 3.37, 7.51], [3.38, 3.24, 10.18], [0.33, 9.12, 3.96], [4.61, 7.41, 6.85], [4.11, 9.85, 8.23], [6.72, 3.58, 3.89], [6.2, 9.47, 2.09], [6.47, 6.28, 5.19], [0.52, 0.91, 6.69], [6.41, 5.91, 8.09], [8.81, 7.67, 4.46], [3.51, 9.63, 3.29], [5.24, 9.24, 5.03], [9.0, 5.01, 9.43], [1.92, 7.32, 2.81], [3.41, 0.54, 5.9], [10.31, 6.4, 1.09], [4.53, 6.95, 3.7], [10.26, 8.81, 6.66], [8.63, 0.0, 7.92], [4.54, 1.64, 8.42], [0.46, 6.13, 8.53], [7.66, 1.26, 2.6], [8.95, 6.01, 6.78], [4.01, 8.13, 1.09], [2.39, 8.34, 5.55], [4.5, 4.33, 7.78], [8.81, 9.3, 2.29], [1.23, 2.47, 4.89]], "O": [[0.52, 6.54, 5.13], [2.04, 6.77, 0.24], [2.41, 2.67, 7.37], [10.54, 3.63, 2.74], [0.81, 3.04, 10.21], [4.86, 0.09, 0.22], [9.19, 7.73, 9.73], [8.94, 4.92, 4.46], [6.45, 3.66, 9.55], [5.32, 1.08, 3.63], [6.23, 0.65, 6.64], [1.96, 2.24, 1.96], [7.17, 8.75, 7.02], [8.01, 3.99, 1.12]], "Si": [[3.6, 3.04, 8.42], [3.54, 7.97, 2.73], [4.67, 8.28, 8.41], [9.85, 5.04, 7.91], [9.46, 6.3, 5.22], [0.8, 2.32, 3.17], [9.63, 9.08, 5.11], [6.23, 4.18, 8.0], [2.11, 2.3, 0.33], [10.47, 10.22, 7.71], [6.23, 2.26, 2.93], [5.28, 9.13, 0.61], [4.67, 0.5, 7.12], [7.23, 5.81, 6.6], [3.94, 0.44, 9.52], [10.4, 2.37, 6.05], [2.05, 1.56, 6.15], [10.49, 9.84, 2.47], [10.37, 2.48, 9.08], [8.01, 3.81, 10.11], [7.85, 3.64, 5.1], [1.07, 7.47, 1.32], [4.68, 6.02, 7.86], [1.34, 7.81, 4.34], [5.27, 7.48, 5.21], [8.67, 0.75, 9.5], [9.99, 6.35, 9.95], [3.45, 9.57, 5.05], [8.13, 7.87, 2.92], [4.58, 3.89, 0.63], [7.55, 10.27, 6.54], [8.82, 1.07, 3.9], [3.67, 6.72, 0.17], [7.63, 10.38, 1.64], [1.07, 10.18, 10.13], [5.2, 10.06, 3.45]], "Zr": [[5.83, 5.41, 2.97], [9.22, 5.02, 2.23], [1.33, 7.74, 7.44], [7.71, 8.7, 8.99]]}}, "density": {"method": "The volume that VASP's r²SCAN+rVV10 gave after the learned potential's quench.", "known_error": "It was 4% from the measured density (root mean square) in 45 oxide glasses and dense films.", "g_per_cm3": 3.11}, "thermal_conductivity": {"method": "Calculated by the harmonic theory of Allen and Feldman, in r²SCAN+rVV10 without spin, by our plane-wave PAW DFT code. That relaxed the cell's atoms again at its volume, to 0.003 eV/Å, and found its force constants by perturbation theory, at 500 eV and Γ. They were interpolated to 4×4×4 wavevectors, with the long-ranged forces of the Born charges. A mode's diffusivity sums its couplings to the others by the heat flux, and we gave that sum's delta function a Gaussian's standard deviation of 1.8 meV, which is four spacings of the lower half of the modes. The modes have Bose–Einstein statistics, and the structure is frozen at every temperature. Anharmonicity, the long free paths of sound waves, any electrons' heat and a film's interfaces are left out.", "known_error": "It usually reads low, and it failed its check on films. For about 55 bulk oxide glasses at room temperature, it gave a median 0.8 of the measured value, and 0.65 to 1.1 for eight in ten. About a quarter of those were measured as diffusivities, which we multiplied by our own heat capacities. For 19 oxide and nitride films the median was 0.8 too, but that range was 0.5 to 1.6, and it predicted the changes between one laboratory's films no better than assuming none. In–Zn and In–Ga–Zn oxides read 0.45 to 0.75, and no oxide of Hf or Zr could be checked. Other temperatures are nearly unchecked, and the cold values can be much lower still, as Si₃N₄'s was at 100 K.", "cautions": ["Some of these results are doubtful; see the notes after them."], "at_300_k_w_per_m_k": 1.08, "along_x_y_and_z_at_300_k_w_per_m_k": [0.99, 1.05, 1.21], "by_temperature_w_per_m_k": {"100 K": 0.417, "150 K": 0.65, "200 K": 0.833, "250 K": 0.974, "300 K": 1.08, "400 K": 1.23, "500 K": 1.33, "600 K": 1.39}, "notes_on_the_results": {"cautions": ["In this cell, halving or doubling the Gaussian changes the value at 100 K by 10%."]}}, "dielectric_response": {"method": "Perturbation theory in r²SCAN+rVV10 by our DFT code, on a shifted 2×2×2 mesh, with the ions' part from the harmonic modes at Γ. One soft mode can dominate that part in a cell.", "known_error": "These weren't themselves checked against measurements. In 356 oxide cells both constants were a median 2% above those of a method in VASP, whose static constant erred by about 25% against measured oxides. That one was 1.6 to 1.8 times too high for five of nine films with much La or Zr, and only 0.4 to 0.6 of the four highest measured constants, those of Nb₂O₅, SrTa₂O₆, LaLuO₃ and a bismuth borate.", "electronic_dielectric_constant": 3.85, "static_dielectric_constant": 8.72, "mean_born_charges_e": {"N": -2.41, "O": -2.07, "Si": 3.26, "Zr": 4.34}}, "run_times": ["r²SCAN+rVV10 relaxation, perturbation theory with a field and Allen–Feldman sums in our DFT code (98 atoms): 345 s on 16 vCPUs (AMD EPYC)."]}